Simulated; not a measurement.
{"formula": "Sr2PdGa5", "space_group": "Cmcm", "property": "Bader charges", "method": {"name": "r²SCAN, with Bader's analysis of the density", "program": "our DFT code", "known_error": "In our tests on over 100 crystals, our DFT code's and VASP's mean charges of an element differed by 0.01 e in the median, and by about 0.3 e at most, in perchlorates, where our DFT code's match a calculation with all the electrons."}, "notes": ["Sites are numbered by element in the order of the structure's list, and are given only where an element's atoms differ by 0.05 e or more.", "A Bader charge is not an oxidation state: in a salt it's usually smaller, and in an alloy it also counts how the atoms share the space.", "Our own script averages the atoms' charges, and gives any maximum of the density on a bond between two like atoms of a non-metal or metalloid to those atoms.", "Electrons between the atoms, as in an electride, count as an atom's unless the density has a maximum there."], "values": {"mean_charges_e": {"Sr": 1.36, "Pd": -1.04, "Ga": -0.33}, "charges_of_unlike_sites_e": {"Sr1": 1.39, "Sr2": 1.32, "Ga1": -0.15, "Ga2": -0.4, "Ga3": -0.36}, "mean_basin_volumes_Å3": {"Sr": 18.8, "Pd": 28.6, "Ga": 21.6}}, "structure": {"cell": {"a": 4.396, "b": 17.127, "c": 9.246}, "sites": [["Sr", "4a", 0, 0, 0], ["Sr", "4c", 0, 0.1998, 0.25], ["Pd", "4c", 0, 0.5593, 0.25], ["Ga", "4c", 0, 0.412, 0.25], ["Ga", "8f", 0, 0.1869, 0.6092], ["Ga", "8f", 0, 0.3543, 0.5213]], "relaxed_in": "r²SCAN", "starting_structure": "a calculated one from the Alexandria database"}, "ground_state": {"method": "r²SCAN", "program": "our DFT code", "energy_above_hull_meV_per_atom": 84, "magnetic_order": "none"}, "run_times": {"this_property": ["Our DFT code, r²SCAN single point with Bader charges (16 atoms, 270 k-points): 31 s on 16 vCPUs (Intel Xeon)."]}}